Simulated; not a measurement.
{"material": "amorphous SiO₂/largely crystalline HfO₂ with an oxide layer of 50% Al and 50% La", "family": "dipole layers between amorphous silica and largely crystalline hafnia", "design": {"dopant": "Al", "codopant": "La", "share": 50}, "added_cations_1e14_per_cm2": {"Al": 3.63, "La": 3.63}, "method": "Learned potentials made this structure. NEP89 quenched the two films, and PET-MAD relaxed them, and then, with every mass set to 25 u, melted the middle of the stack at 5000 K, held it at 3200 K for 4.5 ps, cooled it to 1400 K in 9 ps and then to 100 K, and relaxed it. r²SCAN at 500 eV (PAW, Γ point, dipole correction) then relaxed it for up to 12 steps, towards 0.12 eV/Å. Atoms tagged 0 stayed where the potentials put them, and those tagged 2 moved as one body. The undoped stacks' and crystalline oxides' values were calculated beforehand in the DFT code, with the same PAW files. A threshold shift is the vacuum step of a blank, which is the same stack with a layer of HfO₂, less this stack's.", "check_against_measurements": "This method missed its check: for six elements, differences between mean shifts were 0.32 V off, where 0.25 was allowed and predicting no change gives 0.44. That supports a large change's direction, and not its size. The other quantities are unchecked. Measured with Al alone, in other stacks: +40 mV for each 10¹⁴/cm² (Suarez-Segovia et al., IEEE Electron Device Letters), and +0.12 V for 0.56 nm of its oxide (Zheng et al., IEEE Transactions on Electron Devices, 2022).", "limits": "There is no silicon channel, gate metal or fixed charge, and the layer was put at the interface by hand. The potentials have no explicit long-range electrostatics. PET-MAD's energies favour large dipoles more than r²SCAN's do, so it probably exaggerates differences between layers. The slab's free faces can set its gap. The melt's height is fixed by an assumed volume for each oxide, which the added thickness mostly repeats.", "note": "This is one small glass. Its step scatters from glass to glass by 0.6 to 1.2 V, depending on the layer, so only the mean of many is a prediction. A state's shares are as the DFT code divides it among the atoms, and another division would give other shares.", "zero_of_the_shifts": "The blank only adds HfO₂ to HfO₂, which should shift nothing, yet its vacuum step lies 0.26 ± 0.05 V from that of the stack with no layer, for an unknown cause. So the zero of these shifts is unsure by about that much, and those from the blank were mostly more negative than the measured ones.", "threshold_shift_of_all_cells_V": {"mean": -0.405, "standard_error": 0.08, "cells": 128, "mean_from_the_stack_with_no_layer": -0.14}, "r2SCAN": {"vacuum_step_hafnia_less_silica_eV": -1.097, "slab_gap_eV": 4.03, "highest_filled_state_shares": {"O": 0.93, "Si": 0.0, "Hf": 0.05, "La": 0.0, "Al": 0.01}, "lowest_empty_state_shares": {"O": 0.4, "Si": 0.0, "Hf": 0.59, "La": 0.01, "Al": 0.0}, "threshold_shift_V": -0.765, "largest_force_left_eV_per_angstrom": 0.091, "dopants": {"Al": {"effective_coordination_number": 4.1, "oxygen_bond_angstrom": 1.79, "share_of_its_oxygens_on_Si": 0.07, "share_of_its_oxygens_on_Hf": 0.64}, "La": {"effective_coordination_number": 5.58, "oxygen_bond_angstrom": 2.457, "share_of_its_oxygens_on_Si": 0.5, "share_of_its_oxygens_on_Hf": 0.33}}, "Si_O_Si_bridges": 45, "oxygens_on_one_Si": 6, "O_O_bonds": 0}, "structure_from_the_learned_potentials": {"cell_angstrom": [10.5, 10.5, 29.0], "elements": "O O O O Si O Si O O O O O Si O O Si Si Si O Si Si O O O Si O Si O O Si O O O Si O O O O O Si Si O O Si O O O O O Si Si O O O O O O Si Si O Si O O O Si Si O O Si O O Si O Hf Hf O O O O O O O O O O O O Hf O O Hf Hf O O O Hf Hf O O Hf O Hf Hf O Hf Hf Hf Hf O O Hf O Hf O O O O O O O O O O Hf O O O O Hf Hf Hf Hf O O O O Hf O Hf O O Hf O O La O La La O O La O Al O Al O O O O Al O O O Al", "tags": "01001111001000010100011011110001001000001110110010001011111100011010110121211222221112211222122211121112112111222212111121112122211212222221211111111111111111111111", "positions_angstrom": [[7.958, 3.794, 7.781], [6.363, 8.965, 10.189], [5.118, 6.359, 5.481], [9.864, 5.05, 6.23], [3.068, 9.315, 9.773], [0.597, 3.255, 9.826], [3.648, 4.231, 10.972], [3.665, 9.405, 13.839], [9.252, 0.925, 7.932], [0.346, 1.408, 5.799], [2.568, 5.48, 11.329], [6.62, 9.999, 7.795], [1.799, 3.466, 8.743], [5.679, 4.941, 7.57], [5.818, 0.955, 5.622], [0.586, 8.078, 12.083], [1.825, 1.175, 6.477], [3.323, 7.845, 13.704], [1.164, 7.209, 6.688], [4.845, 2.131, 6.173], [5.746, 4.946, 5.937], [6.42, 3.61, 9.848], [6.205, 1.239, 10.764], [1.703, 10.051, 6.482], [0.872, 0.328, 11.258], [2.844, 7.122, 15.044], [9.101, 5.894, 12.104], [3.924, 3.182, 12.128], [5.318, 7.782, 7.81], [0.31, 5.913, 7.262], [3.46, 8.271, 6.136], [0.483, 1.796, 11.878], [8.858, 8.914, 8.961], [5.643, 9.071, 8.744], [3.623, 7.938, 10.472], [2.117, 8.838, 8.561], [7.311, 4.863, 5.472], [4.976, 3.59, 5.421], [1.847, 2.175, 7.765], [2.095, 8.552, 6.963], [9.503, 7.508, 9.574], [0.38, 9.694, 12.358], [8.377, 0.102, 10.626], [9.296, 1.217, 6.303], [0.311, 7.916, 16.063], [3.207, 3.631, 9.517], [4.357, 10.012, 9.062], [9.771, 6.56, 8.287], [8.659, 6.601, 10.675], [6.4, 3.652, 8.254], [5.002, 7.804, 6.21], [8.697, 2.614, 5.727], [0.347, 7.853, 10.485], [8.28, 0.032, 5.753], [8.649, 2.654, 10.784], [6.486, 10.04, 12.633], [4.864, 5.419, 10.862], [9.233, 10.466, 9.252], [6.865, 10.244, 11.113], [2.047, 7.759, 12.643], [6.719, 10.214, 6.158], [3.318, 1.574, 5.899], [5.481, 2.404, 7.683], [0.236, 0.183, 9.793], [10.174, 3.076, 11.127], [8.514, 4.124, 6.284], [2.44, 10.368, 10.883], [6.064, 8.851, 5.533], [7.025, 2.662, 11.017], [8.011, 5.694, 13.26], [1.253, 4.799, 7.994], [3.795, 6.588, 11.334], [6.224, 2.602, 21.756], [8.594, 9.595, 19.469], [7.689, 2.6, 23.148], [4.399, 6.932, 12.846], [2.001, 9.676, 17.746], [0.971, 6.102, 21.759], [0.971, 9.607, 21.755], [0.974, 2.605, 21.765], [8.947, 9.615, 21.558], [3.735, 7.856, 23.514], [7.519, 0.901, 19.688], [7.574, 4.341, 19.511], [1.964, 2.679, 17.98], [6.541, 4.348, 23.578], [3.698, 9.616, 21.559], [0.8, 0.89, 18.278], [2.325, 0.85, 19.676], [3.733, 4.354, 23.525], [5.111, 7.85, 22.049], [7.694, 6.099, 23.147], [8.791, 2.579, 15.13], [1.296, 7.855, 23.567], [8.949, 2.603, 21.566], [5.105, 0.852, 22.048], [6.18, 4.488, 18.036], [10.023, 9.661, 18.091], [6.914, 4.544, 16.041], [10.355, 0.855, 22.05], [4.842, 0.958, 19.909], [5.951, 7.969, 17.996], [3.366, 9.602, 19.42], [6.546, 7.85, 23.574], [3.377, 6.13, 19.48], [6.029, 0.823, 18.296], [7.694, 9.604, 23.144], [3.434, 2.676, 19.444], [10.064, 0.974, 19.923], [10.056, 7.814, 19.873], [2.443, 6.102, 23.144], [6.221, 9.602, 21.759], [2.442, 2.604, 23.153], [8.981, 4.354, 23.522], [9.972, 6.122, 17.912], [1.289, 0.852, 23.577], [4.041, 4.526, 15.615], [4.889, 4.221, 19.882], [2.296, 4.44, 19.702], [4.658, 2.543, 17.694], [8.98, 0.852, 23.523], [4.679, 9.793, 17.923], [7.186, 6.274, 17.945], [8.617, 6.212, 19.469], [6.538, 0.852, 23.573], [7.214, 2.459, 17.647], [3.731, 0.855, 23.521], [1.293, 4.356, 23.579], [10.358, 7.855, 22.046], [8.671, 2.619, 19.464], [0.706, 7.926, 18.061], [10.357, 4.352, 22.054], [7.522, 7.921, 19.72], [8.948, 6.105, 21.562], [8.985, 7.856, 23.515], [3.701, 6.1, 21.562], [2.442, 9.607, 23.143], [3.698, 2.607, 21.567], [5.106, 4.349, 22.053], [10.1, 4.328, 19.871], [6.222, 6.098, 21.762], [0.857, 4.418, 18.182], [4.79, 7.843, 19.765], [3.317, 1.449, 15.142], [1.991, 10.024, 15.407], [6.648, 3.108, 12.503], [5.842, 4.823, 13.784], [4.83, 1.108, 13.183], [10.012, 4.522, 11.903], [7.178, 9.65, 17.846], [9.702, 6.112, 15.455], [4.592, 5.757, 17.947], [3.72, 6.191, 16.335], [5.08, 7.449, 16.317], [10.213, 2.606, 16.053], [10.084, 7.043, 12.857], [2.249, 7.866, 19.53], [9.926, 2.639, 17.883], [2.139, 6.115, 17.624], [7.286, 2.831, 15.852], [5.76, 2.349, 15.093], [0.592, 1.103, 16.189], [0.394, 4.253, 16.094], [4.166, 2.763, 15.933]]}, "structure_after_r2SCAN": {"cell_angstrom": [10.5, 10.5, 29.0], "elements": "O O O O Si O Si O O O O O Si O O Si Si Si O Si Si O O O Si O Si O O Si O O O Si O O O O O Si Si O O Si O O O O O Si Si O O O O O O Si Si O Si O O O Si Si O O Si O O Si O Hf Hf O O O O O O O O O O O O Hf O O Hf Hf O O O Hf Hf O O Hf O Hf Hf O Hf Hf Hf Hf O O Hf O Hf O O O O O O O O O O Hf O O O O Hf Hf Hf Hf O O O O Hf O Hf O O Hf O O La O La La O O La O Al O Al O O O O Al O O O Al", "tags": "01001111001000010100011011110001001000001110110010001011111100011010110121211222221112211222122211121112112111222212111121112122211212222221211111111111111111111111", "positions_angstrom": [[7.958, 3.794, 7.781], [6.364, 8.981, 10.188], [5.118, 6.359, 5.481], [9.864, 5.05, 6.23], [3.068, 9.332, 9.758], [0.608, 3.238, 9.826], [3.575, 4.317, 10.969], [3.49, 9.681, 13.623], [9.252, 0.925, 7.932], [0.346, 1.408, 5.799], [2.45, 5.521, 11.293], [6.62, 9.999, 7.795], [1.799, 3.466, 8.743], [5.679, 4.941, 7.57], [5.818, 0.955, 5.622], [0.589, 8.088, 12.006], [1.825, 1.175, 6.477], [3.254, 8.107, 13.616], [1.164, 7.209, 6.688], [4.845, 2.131, 6.173], [5.746, 4.946, 5.937], [6.398, 3.667, 9.845], [6.218, 1.258, 10.688], [1.703, 10.051, 6.482], [0.865, 0.338, 11.233], [2.574, 7.511, 14.918], [9.105, 5.906, 12.047], [3.872, 3.288, 12.136], [5.318, 7.782, 7.81], [0.31, 5.913, 7.262], [3.46, 8.271, 6.136], [0.454, 1.793, 11.873], [8.858, 8.914, 8.961], [5.643, 9.071, 8.744], [3.656, 7.957, 10.401], [2.117, 8.838, 8.561], [7.311, 4.863, 5.472], [4.976, 3.59, 5.421], [1.847, 2.175, 7.765], [2.095, 8.552, 6.963], [9.49, 7.516, 9.548], [0.396, 9.696, 12.353], [8.383, 0.087, 10.644], [9.296, 1.217, 6.303], [0.017, 8.356, 15.809], [3.205, 3.68, 9.511], [4.357, 10.012, 9.062], [9.771, 6.56, 8.287], [8.653, 6.61, 10.634], [6.4, 3.652, 8.254], [5.002, 7.804, 6.21], [8.697, 2.614, 5.727], [0.339, 7.884, 10.424], [8.28, 0.032, 5.753], [8.641, 2.644, 10.718], [6.463, 10.117, 12.626], [4.761, 5.522, 10.986], [9.215, 10.467, 9.253], [6.851, 10.27, 11.105], [2.122, 7.794, 12.391], [6.719, 10.214, 6.158], [3.318, 1.574, 5.899], [5.481, 2.404, 7.683], [0.22, 0.186, 9.781], [10.152, 3.072, 11.102], [8.514, 4.124, 6.284], [2.423, 10.395, 10.846], [6.064, 8.851, 5.533], [7.02, 2.68, 10.974], [7.955, 5.809, 13.149], [1.253, 4.799, 7.994], [3.616, 6.695, 11.401], [5.955, 3.064, 21.464], [8.348, 10.049, 19.172], [7.42, 3.061, 22.856], [4.333, 7.103, 12.87], [1.767, 10.103, 17.434], [0.702, 6.564, 21.467], [0.702, 10.068, 21.463], [0.705, 3.067, 21.473], [8.678, 10.077, 21.266], [3.466, 8.318, 23.222], [7.265, 1.336, 19.428], [7.332, 4.81, 19.226], [1.75, 3.149, 17.673], [6.272, 4.809, 23.286], [3.429, 10.078, 21.267], [0.57, 1.33, 17.981], [2.079, 1.296, 19.367], [3.464, 4.816, 23.233], [4.842, 8.312, 21.757], [7.425, 6.561, 22.855], [8.563, 2.813, 14.894], [1.027, 8.316, 23.275], [8.68, 3.065, 21.274], [4.836, 1.314, 21.756], [5.971, 4.94, 17.754], [9.791, 10.128, 17.807], [6.796, 4.919, 15.774], [10.086, 1.317, 21.758], [4.585, 1.391, 19.627], [5.713, 8.419, 17.695], [3.122, 10.041, 19.123], [6.278, 8.312, 23.282], [3.131, 6.578, 19.199], [5.789, 1.256, 18.037], [7.425, 10.065, 22.852], [3.186, 3.131, 19.161], [9.816, 1.434, 19.631], [9.786, 8.29, 19.584], [2.174, 6.564, 22.852], [5.952, 10.063, 21.467], [2.173, 3.065, 22.861], [8.712, 4.816, 23.23], [9.759, 6.569, 17.685], [1.021, 1.314, 23.285], [3.864, 4.89, 15.388], [4.642, 4.674, 19.591], [2.046, 4.886, 19.442], [4.435, 2.964, 17.447], [8.712, 1.313, 23.231], [4.454, 10.217, 17.642], [7.0, 6.725, 17.596], [8.365, 6.674, 19.189], [6.269, 1.314, 23.281], [6.997, 2.904, 17.436], [3.463, 1.317, 23.229], [1.024, 4.818, 23.287], [10.09, 8.317, 21.754], [8.432, 3.058, 19.181], [0.46, 8.381, 17.776], [10.088, 4.813, 21.761], [7.254, 8.372, 19.406], [8.679, 6.567, 21.27], [8.717, 8.318, 23.223], [3.432, 6.562, 21.27], [2.174, 10.068, 22.851], [3.43, 3.069, 21.275], [4.837, 4.81, 21.761], [9.849, 4.758, 19.584], [5.953, 6.56, 21.47], [0.621, 4.864, 17.911], [4.538, 8.292, 19.475], [3.15, 1.75, 14.928], [1.66, 10.388, 15.073], [6.631, 3.135, 12.445], [5.711, 4.987, 13.51], [4.818, 1.253, 13.146], [9.969, 4.517, 11.864], [6.951, 10.104, 17.541], [9.212, 6.54, 15.326], [4.4, 6.229, 17.689], [3.528, 6.561, 16.098], [4.895, 7.851, 15.996], [9.988, 3.033, 15.776], [10.117, 7.047, 12.79], [1.997, 8.312, 19.249], [9.698, 3.054, 17.598], [1.924, 6.518, 17.373], [7.113, 3.188, 15.652], [5.568, 2.694, 14.959], [0.412, 1.56, 15.9], [0.06, 4.71, 15.835], [3.928, 3.119, 15.701]]}, "run_times": ["melt and quench of 2 cells with the learned potential PET-MAD, 64 runs (164 atoms): 2,289 to 4,539 s each on 4 vCPUs (AMD EPYC, Intel Xeon).", "r²SCAN relaxation, 128 runs (164 atoms): 127 to 995 s each on 16 vCPUs (AMD EPYC, Intel Xeon).", "HSE06 single point, 4 runs (164 atoms): 463 to 758 s each on 16 vCPUs (AMD EPYC)."]}